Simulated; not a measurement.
{"formula": "CeHf3O8", "space_group": "P1", "property": "pair of antisites", "of": {"defect": "Ce and Hf on each other's sites", "charge": 0}, "method": {"name": "r²SCAN supercell, relaxed in a fixed cell", "program": "dft", "known_error": "It wasn't checked against measurement; in seven tests a larger cell changed it by up to 0.34 eV, and may change it by more where the two atoms aren't neighbours or leave their sites."}, "notes": ["Two nearby atoms of unlike elements, from among Ce and Hf, were exchanged in a supercell of 96 atoms that repeats every 10.6 Å, and all atoms were relaxed in the fixed cell.", "Only the neutral defect was calculated, though in a crystal with a gap a charged one may cost less.", "An element's sites are numbered in the order in which the structure lists them.", "The values leave out spin–orbit coupling.", "The remaining notes are on the crystal's structure and ground state.", "The gap in r²SCAN is typically 20 to 30% too narrow, by our tests.", "With spin–orbit coupling a gap in r²SCAN is usually too narrow, so it needn't be nearer the real one than the gap without."], "structure": {"cell": {"a": 5.154, "b": 5.175, "c": 5.311, "alpha": 91.42, "beta": 90.39, "gamma": 91.58}, "sites": [["Ce", "1a", 0, 0, 0], ["Hf", "1a", 0.0246, 0.5139, 0.4563], ["Hf", "1a", 0.4815, 0.5132, 0.9538], ["Hf", "1a", 0.4838, 0.0194, 0.513], ["O", "1a", 0.2192, 0.2694, 0.705], ["O", "1a", 0.244, 0.7559, 0.74], ["O", "1a", 0.2951, 0.7592, 0.2535], ["O", "1a", 0.2996, 0.2706, 0.2233], ["O", "1a", 0.6626, 0.1782, 0.8456], ["O", "1a", 0.7218, 0.6904, 0.6495], ["O", "1a", 0.8116, 0.6293, 0.1434], ["O", "1a", 0.8166, 0.1615, 0.365]], "relaxed_in": "r²SCAN", "starting_structure": "an ordered model of a disordered alloy, made by putting other elements into a structure from the Materials Project or the Crystallography Open Database and relaxing it with the learned potential PET-OMat"}, "values": {"energy_to_exchange_two_nearby_atoms_eV": 0.15}, "ground_state": {"method": "r²SCAN", "program": "dft", "energy_above_hull_meV_per_atom": 56, "magnetic_order": "none"}, "notes_on_the_results": {"notes": ["The cheapest pair is Ce–Hf1 (3.54 Å), whose exchange takes 0.15 eV.", "The mean distance to the atoms that were nearest to each site goes from 2.29 to 2.15 Å with Hf on Ce's site (6 O, which end at 2.07 to 2.25 Å) and from 2.16 to 2.30 Å with Ce on Hf1's site (7 O, which end at 2.19 to 2.38 Å).", "The crystal's gap in r²SCAN is 2.20 eV, and the swap leaves no level deep in it, and no free electrons or holes.", "A learned potential (PET-OMat) gave DFT its first guesses, and found no other low minimum by pushing the atoms around this pair, leaving aside any in which it goes back. Also relaxed: Ce–Hf1 (3.55 Å), at the same energy; Ce–Hf3 (3.82 Å), 0.01 eV higher; Ce–Hf3 (3.61 Å), 0.03 eV higher; Ce–Hf3 (3.70 Å), 0.03 eV higher; Ce–Hf3 (3.68 Å), 0.03 eV higher; Ce–Hf1 (3.97 Å), 0.07 eV higher; Ce–Hf1 (3.79 Å), 0.07 eV higher; Ce–Hf2 (3.83 Å), 0.14 eV higher; Ce–Hf2 (3.62 Å), 0.16 eV higher; Ce–Hf2 (3.59 Å), 0.29 eV higher."]}, "run_times": {"this_property": ["The learned potential PET-OMat, relaxations of a supercell with an antisite pair (96 atoms, 11 defect positions): 51 s on 16 vCPUs (Intel Xeon).", "r²SCAN relaxation in a fixed cell, 12 runs (96 atoms, 8 k-points): from 6.0 min (4 steps) to 12 min (5 steps) on 16 vCPUs (AMD EPYC), summing to 97 min.", "r²SCAN single point, 31 runs (96 atoms): from 5.0 min (8 k-points, spin-polarised) to 11 min (3×3×3 k-mesh) on 16 vCPUs (AMD EPYC), summing to 3.3 h.", "r²SCAN single point, 11 runs (96 atoms, 8 k-points, spin-polarised): 14 to 33 min each on 32 vCPUs, summing to 3.8 h.", "r²SCAN single point, 2 runs (12 atoms): 13 s (64 k-points) and 54 s (216 k-points) on 4 vCPUs (AMD EPYC).", "Together these used 199 vCPU-hours.", "Its runs, timed or not, include those on the perfect crystal."]}}